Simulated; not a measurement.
{"formula": "MnIr7", "space_group": "Fm-3m", "property": "plasma frequency and Fermi velocity", "method": {"name": "r²SCAN", "program": "The DFT code and BoltzTraP2 26.3.1", "known_error": "In our tests on 28 metals, its plasma frequencies missed the measured ones by 13% in the median and were mostly too high, most of all in the magnets Fe and FeSn, at 1.7 and 2.6 times the measured."}, "notes": ["BoltzTraP2 interpolated the bands from 11322 irreducible k-points. The sums over the Fermi surface are at 300 K, without spin–orbit coupling, averaged over magnetic domains. The plasma frequency is Drude's, unscreened. All electrons are taken to have one mean free path λ, which isn't calculated. Correlations that make electrons heavier are left out.", "These are the figures of the magnetic order that is given, and can change much with that order.", "The remaining notes are on the crystal's structure and ground state.", "r²SCAN can give a metal moments that are too large, or that the real one lacks, and can choose the wrong order."], "values": {"plasma_frequency_eV": 6.91, "rms_fermi_velocity_1e5_m_per_s": 5.77, "resistivity_times_mean_free_path_1e-16_ohm_m2": 6.53}, "structure": {"cell": {"a": 7.671}, "sites": [["Mn", "4a", 0, 0, 0], ["Ir", "4b", 0.5, 0.5, 0.5], ["Ir", "24d", 0, 0.25, 0.25]], "relaxed_in": "r²SCAN", "starting_structure": "a calculated one from the Alexandria database"}, "ground_state": {"method": "r²SCAN", "program": "dft", "energy_above_hull_meV_per_atom": 0, "magnetic_order": "antiferromagnetic"}, "run_times": {"this_property": ["r²SCAN single point with band energies, 59 runs (16 atoms, 392 k-points, spin-polarised): from 21 s (bands at 48 k-points) to 1.9 min (bands at 365 k-points) on 16 vCPUs, summing to 51 min.", "BoltzTraP2, band interpolation and Boltzmann transport, 5 runs (16 atoms, 32 bands): from 13 s (48 irreducible k-points) to 34 s (1,521 irreducible k-points) on 4 vCPUs (Intel Xeon), summing to 1.7 min.", "BoltzTraP2, band interpolation and Boltzmann transport, 2 runs (16 atoms, 32 bands): 1.8 min (4,059 irreducible k-points) and 14 min (11,322 irreducible k-points) on 32 vCPUs (AMD EPYC).", "Together these used 22 vCPU-hours."]}}